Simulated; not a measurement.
{"material": "amorphous As₃₉Se₅₂Te₉", "nominal_atomic_percent": {"As": 39.0, "Se": 52.0, "Te": 9.0}, "how_its_cells_were_made": "A learned potential (a NEP) cooled 6 melts of about 100 atoms (starting temperature 1200 K) at 0.7 K/ps, under 0.3 GPa, and another, PET-MAD, annealed them. VASP, in r²SCAN+rVV10 without spin, then relaxed each glass's atoms and volume at 0 K. The melts were cooled under a load, which was chosen to bring six trial glasses near their measured densities. So fast a quench leaves more disorder than a real glass has, and the composition may really crystallise or unmix.", "cell": "Number 6 of 6. One cell's values scatter about the glass's.", "atoms_in_the_cell": {"As": 40, "Se": 53, "Te": 9}, "structure": {"method": "A learned potential's quench, last relaxed in r²SCAN+rVV10 by our DFT code.", "cubic_cell_side_angstrom": 14.501, "positions_angstrom": {"As": [[14.04, 9.58, 7.59], [11.12, 11.03, 11.66], [2.81, 2.13, 12.97], [13.99, 1.83, 14.47], [12.91, 10.62, 0.62], [0.92, 4.47, 7.1], [1.2, 11.45, 7.58], [1.18, 10.52, 3.32], [8.63, 1.23, 1.35], [8.54, 12.62, 14.0], [7.39, 10.91, 7.16], [13.39, 12.44, 9.89], [9.22, 7.61, 4.73], [5.63, 14.16, 4.84], [2.7, 7.05, 13.06], [13.83, 2.59, 4.05], [12.93, 12.71, 6.3], [9.84, 3.63, 10.39], [8.24, 9.33, 10.24], [14.31, 7.89, 2.38], [2.99, 5.91, 1.98], [13.74, 5.52, 1.82], [3.12, 6.53, 9.33], [0.28, 9.04, 0.18], [7.95, 4.78, 7.42], [8.83, 6.53, 12.47], [3.06, 8.44, 6.1], [3.44, 1.76, 7.06], [7.29, 10.83, 3.89], [1.23, 4.91, 0.44], [4.44, 4.95, 7.97], [8.49, 8.55, 1.18], [0.63, 9.64, 11.99], [5.68, 0.18, 13.15], [8.89, 4.87, 1.89], [5.43, 3.12, 0.56], [12.64, 6.83, 12.47], [12.45, 1.33, 10.55], [10.67, 3.42, 4.71], [13.0, 4.29, 12.22]], "Se": [[0.01, 4.98, 4.03], [6.14, 6.39, 7.1], [2.98, 9.28, 12.09], [1.92, 10.59, 0.99], [13.0, 3.63, 9.89], [4.89, 14.2, 10.92], [3.3, 10.39, 7.46], [1.21, 11.57, 10.09], [9.56, 9.89, 4.01], [6.25, 10.25, 9.17], [6.36, 9.38, 5.61], [6.12, 12.47, 13.9], [13.67, 13.65, 4.23], [12.88, 10.38, 5.62], [0.79, 7.8, 6.62], [12.45, 2.52, 6.07], [7.6, 7.05, 10.27], [3.45, 0.15, 14.11], [9.06, 12.26, 11.53], [10.59, 13.37, 6.18], [6.49, 9.9, 1.83], [11.76, 13.95, 0.81], [1.28, 2.68, 1.36], [7.02, 2.94, 8.7], [12.78, 12.72, 12.18], [11.07, 9.87, 13.79], [11.81, 2.74, 2.68], [4.06, 1.89, 10.86], [10.73, 3.48, 12.61], [4.58, 12.34, 3.74], [14.08, 14.13, 0.96], [7.52, 6.79, 2.6], [7.51, 8.32, 13.47], [14.02, 0.14, 9.14], [8.62, 13.46, 2.21], [5.59, 13.75, 7.27], [4.35, 7.01, 0.3], [10.74, 7.2, 11.07], [2.99, 5.05, 6.02], [14.45, 7.54, 10.97], [3.08, 9.11, 3.81], [1.06, 2.05, 6.85], [4.48, 4.11, 2.55], [6.23, 1.2, 1.79], [0.59, 1.34, 12.36], [7.53, 4.17, 14.5], [3.85, 1.26, 4.71], [11.31, 6.82, 4.41], [8.87, 0.46, 13.53], [3.34, 14.0, 7.85], [7.54, 3.29, 10.98], [1.61, 4.65, 9.44], [12.18, 9.0, 2.32]], "Te": [[7.0, 3.61, 5.3], [1.98, 12.87, 4.16], [9.95, 12.81, 8.71], [9.7, 9.79, 7.99], [8.81, 1.56, 5.05], [11.08, 13.22, 3.23], [4.31, 5.71, 11.51], [10.54, 6.29, 0.48], [10.36, 1.33, 8.94]]}}, "density": {"method": "The volume that VASP's r²SCAN+rVV10 gave after the learned potential's quench.", "known_error": "It was about 4% under the measured density in 32 chalcogenide glasses and films.", "g_per_cm3": 4.54}, "thermal_conductivity": {"method": "Calculated by the harmonic theory of Allen and Feldman, in r²SCAN+rVV10 without spin, by our plane-wave PAW DFT code. That relaxed the cell's atoms again at its volume, to 0.003 eV/Å, and found its force constants by perturbation theory, at 300 eV and Γ. They were interpolated to 4×4×4 wavevectors, with the long-ranged forces of the Born charges. A mode's diffusivity sums its couplings to the others by the heat flux, and we gave that sum's delta function a Gaussian's standard deviation of 0.36 meV, which is four spacings of the lower half of the modes. The modes have Bose–Einstein statistics, and the structure is frozen at every temperature. Anharmonicity, the long free paths of sound waves, any electrons' heat and a film's interfaces are left out.", "known_error": "It usually reads low, and it failed its check on changes. For about 35 chalcogenide glasses and films at room temperature, it gave a median of about 0.75 of the measured value, and 0.6 to 1.15 for eight in ten. Most bulk selenides read about 0.7, as did Ge₂Sb₂Te₅, the best-measured film, while one laboratory's films and two Te-rich glasses mostly read high. It followed the changes among bulk Ge–Ga–Se glasses, but among like tellurides it did worse than assuming none. Other temperatures are unchecked, and many such glasses soften or crystallise below 600 K.", "cautions": ["Some of these results are doubtful; see the notes after them."], "at_300_k_w_per_m_k": 0.154, "along_x_y_and_z_at_300_k_w_per_m_k": [0.159, 0.144, 0.159], "by_temperature_w_per_m_k": {"100 K": 0.14, "150 K": 0.148, "200 K": 0.151, "250 K": 0.153, "300 K": 0.154, "400 K": 0.155, "500 K": 0.156, "600 K": 0.156}, "notes_on_the_results": {"cautions": ["In this cell, some interpolated modes away from Γ are imaginary, and are left out."]}}, "dielectric_response": {"method": "Perturbation theory in r²SCAN+rVV10 by our DFT code, on one shifted k-point, with the ions' part from the harmonic modes at Γ. One soft mode can dominate that part in a cell.", "known_error": "These weren't checked against measurements, and defect levels in a quenched cell's gap can inflate them. In 99 chalcogenide cells the electronic constant was a median 6% above that of a method in VASP, and the static one 9%. In this cell, the program warned that the k-points may be too few for this response.", "electronic_dielectric_constant": 10.4, "static_dielectric_constant": 22.8, "mean_born_charges_e": {"As": 1.64, "Se": -1.23, "Te": -0.06}}, "run_times": ["r²SCAN+rVV10 relaxation, perturbation theory with a field and Allen–Feldman sums in our DFT code (102 atoms): 1,309 s on 16 vCPUs (AMD EPYC)."]}